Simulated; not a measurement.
{"formula": "FeTiO3", "space_group": "R-3", "property": "relaxed structure and ground state", "method": {"name": "rev-vdW-DF2", "program": "VASP 6.6.1", "in_general": "The crystal is relaxed with density functional theory in VASP, a plane-wave PAW code, using rev-vdW-DF2, a nonlocal van der Waals functional, with spin. DFT starts from a learned potential's guess (PET-MAD or PET-OMat) where that lies near the starting structure, and from the starting structure too where the guess goes far. A few collinear magnetic orders are tried wherever a moment survives, and the relaxation keeps the starting symmetry unless such an order lowers it. All this is at 0 K, for perfectly ordered crystals, without zero-point energy, spin–orbit coupling or a Hubbard U. VASP gives the energies, forces and stresses, and our own optimiser moves the atoms and the cell, with the stress corrected for the finite cutoff.", "caveats": ["This functional's exchange is a GGA's, which makes a magnetic insulator's gap far too narrow, or closes it. In our test rev-vdW-DF2 gave NiCl₂ 1.0 eV, where HSE06 gave 4.2.", "The ground state's runs didn't search the filling of the open d or f shell, so a state of lower energy, perhaps with a gap, may have been missed."]}, "notes": ["This functional's exchange is a GGA's, which makes a magnetic insulator's gap far too narrow, or closes it. In our test rev-vdW-DF2 gave NiCl₂ 1.0 eV, where HSE06 gave 4.2."], "structure": {"cell": {"a": 5.055, "c": 13.959}, "sites": [["Fe", "6c", 0, 0, 0.1484], ["Ti", "6c", 0, 0, 0.352], ["O", "18f", 0.0165, 0.3643, 0.9201]], "relaxed_in": "rev-vdW-DF2", "starting_structure": "a measured one from the Crystallography Open Database", "before_relaxation": {"space_group": "R-3", "cell": {"a": 5.088, "c": 14.091}, "sites": [["Fe", "6c", 0, 0, 0.1446], ["Ti", "6c", 0, 0, 0.3536], ["O", "18f", 0.0162, 0.373, 0.9217]]}}, "values": {"volume_Å3_per_atom": 10.3, "density_g_per_cm3": 4.89, "formation_energy_eV_per_atom": -2.375, "band_gap_eV": 0.0, "magnetic_order": "ferromagnetic", "net_spin_moment_μB_per_formula_unit": 4.0, "largest_atomic_spin_moment_μB": 3.35}, "measured": ["Measured at an unlisted temperature: a = 5.088 Å and c = 14.091 Å (Yamanaka et al., Physics and Chemistry of Minerals, 2007; COD 9010912). The relaxed volume is 2.2% smaller. In the measured cell, the relaxed fractional coordinates put every atom within 0.06 Å of its measured place."], "notes_on_the_results": {"notes": ["Relaxed FeTiO₃: space group R-3, 10 atoms in the primitive cell, 10.30 Å³ per atom, 4.89 g/cm³", "Neighbours: Fe has 6 O (3 at 2.04 and 3 at 2.15 Å) [FeO₆ octahedron, angles 78 to 100°]. Ti has 6 O (3 at 1.90 and 3 at 2.08 Å) [TiO₆ octahedron, angles 81 to 101°]. O has 2 Ti at 1.90 and 2.08 Å and 2 Fe at 2.04 and 2.15 Å. The shortest Fe–Ti distance is 2.84 Å, Fe–Fe 2.96 Å and Ti–Ti 2.96 Å.", "Formation energy: −2.375 eV per atom, from ferromagnetic bcc Fe (space group Im-3m), ω-Ti (space group P6/mmm; rev-vdW-DF2 puts this form 11 meV per atom lower than hcp Ti) and O₂ molecules.", "Magnetism: ferromagnetic, with a net moment of 4.00 μB per formula unit (μ₀M = 0.905 T). The moments within atomic spheres, whose radii are about 0.4 of each atom's shortest bond and so grow with it, are Fe 3.35, O 0.10 μB.", "This is the lowest state found from 14 collinear starts. On the structure relaxed from parallel spins, rougher runs with fewer k-points give the states these energies in meV per Fe, by the share of Fe–Fe pairs that are opposed: parallel, 0; none at 2.96 Å and half at 4.14 Å, +16.9; none at 2.96 Å and all at 4.14 Å, +36; 1/3 at 2.96 Å and all at 4.14 Å, +60; all at 2.96 Å and all at 4.14 Å, +228. With each relaxed and with the full k-points, the best other state of short period (1/3 at 2.96 Å and none at 4.14 Å) lies 28 meV per Fe higher. An order that turns over less often, as with two layers up and two down, or unevenly, as with one spin in four, lies closer to parallel spins, at +14.8 meV per Fe with the full k-points, but isn't counted as the best other state. The list leaves out further states, from +61 up.", "The Fe ions lie on a symmetry axis with their d level partly filled. Uniform strains that split it led to no clearly lower state, but no run started from a Jahn–Teller distortion that alternates from ion to ion. So rev-vdW-DF2 could have missed a gap that needs such a distortion, or an order of the orbitals or charges.", "Band gap (rev-vdW-DF2): none, so it is a metal. The density of states at the Fermi level, averaged over about 0.1 eV, is 0.46 per eV per atom. Its spin polarisation is 100%, in favour of the minority spin. It is a half-metal: the majority spin has a gap of 1.77 eV, with the Fermi level 0.92 eV above the gap's lower edge."]}, "run_times": {"this_calculation": ["VASP, rev-vdW-DF2 single point, 14 runs (10 atoms): from 52 s (150 k-points, spin-polarised, light settings) to 21 min (98 k-points, spin-polarised, light settings) on 16 vCPUs, summing to 51 min.", "VASP, rev-vdW-DF2 single point, 10 runs (spin-polarised): from 2.0 min (20 atoms, 75 k-points, light settings) to 27 min (40 atoms, 128 k-points) on 32 vCPUs, summing to 82 min.", "The learned potential PET-OMat, finite-difference Hessian to precondition DFT's relaxation, 7 runs: from 8 s (20 atoms) to 10 s (40 atoms) on 4 vCPUs (AMD EPYC), summing to 64 s.", "VASP, rev-vdW-DF2 relaxation, 3 runs (10 atoms): from 2.4 min (100 k-points, 3 steps) to 8.1 min (6×6×6 k-mesh, 8 steps) on 16 vCPUs (AMD EPYC), summing to 18 min.", "VASP, rev-vdW-DF2 relaxation, 4 runs (spin-polarised): from 17 min (20 atoms, 256 k-points, 4 steps) to 54 min (40 atoms, 64 k-points, 4 steps) on 32 vCPUs (AMD EPYC), summing to 2.3 h.", "VASP, rev-vdW-DF2 single point with band energies (10 atoms, 8×8×8 k-mesh, bands at 322 k-points, spin-polarised): 12 min on 16 vCPUs (Intel Xeon).", "Together these used 138 vCPU-hours."]}}